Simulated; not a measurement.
{"formula": "MgPd5Si2", "space_group": "Immm", "property": "electric field gradients and quadrupole couplings", "method": {"name": "r²SCAN", "program": "our DFT code", "known_error": "In our tests on 74 crystals, 83 quadrupole couplings of various elements lay typically 10% from the measured ones, and within 25% four times in five, though small ones can be far off."}, "notes": ["The gradients are for atoms at rest. Vzz is the tensor's principal value of largest size. A coupling is the size of eQVzz/h, for the isotope's tabulated quadrupole moment Q (Stone, IAEA, INDC(NDS)-0833, 2021). A site's number counts its element's sites in the structure's order."], "caution": "Some of these results are doubtful; see the notes after them.", "structure": {"cell": {"a": 3.532, "b": 6.731, "c": 10.583}, "sites": [["Mg", "2a", 0, 0, 0], ["Pd", "2d", 0.5, 0, 0.5], ["Pd", "8l", 0, 0.2269, 0.3582], ["Si", "4j", 0.5, 0, 0.2758]], "relaxed_in": "r²SCAN", "starting_structure": "a calculated one from the Alexandria database"}, "values": {"sites": {"Mg": {"Vzz_1e21_V_per_m2": 1.27, "asymmetry": 0.44, "Vzz_axis": "along c", "isotope": "25Mg", "quadrupole_coupling_size_MHz": 6.13, "highest_NQR_line_MHz": 1.78}, "Pd1": {"Vzz_1e21_V_per_m2": 5.5, "asymmetry": 0.55, "isotope": "105Pd", "quadrupole_coupling_size_MHz": 87.8, "highest_NQR_line_MHz": 25.0}, "Pd2": {"Vzz_1e21_V_per_m2": 4.05, "asymmetry": 0.82, "isotope": "105Pd", "quadrupole_coupling_size_MHz": 64.6, "highest_NQR_line_MHz": 17.6}, "Si": {"Vzz_1e21_V_per_m2": 3.85, "asymmetry": 0.19}}}, "ground_state": {"method": "r²SCAN", "program": "our DFT code", "energy_above_hull_meV_per_atom": 110, "magnetic_order": "none"}, "notes_on_the_results": {"notes": ["The gradient at Pd1 and Pd2 is what is left of large parts that cancel. In our repeats of gradients over 0.3 × 10²¹ V/m² that passed our other checks, our DFT code's and VASP's sizes differed by over a quarter at 3 of 36 sites of Pd and 12 of 55 of Pt.", "At Pd1, Pd2 and Si, a coarser mesh of k-points may change the gradient by up to a quarter, or by 0.04 × 10²¹ V/m² where it is small.", "Where the asymmetry is near 1, Vzz's sign and axis say little."]}, "run_times": {"this_property": ["Our DFT code, r²SCAN single point with electric field gradients, 2 runs (8 atoms): 8 s (1,500 k-points) and 19 s (3,072 k-points) on 16 vCPUs (AMD EPYC)."]}}